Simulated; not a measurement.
{"formula": "CrAs", "space_group": "P6_3/mmc", "property": "relaxed structure and ground state", "method": {"name": "r²SCAN", "program": "dft", "in_general": "The crystal is relaxed with density functional theory in a plane-wave PAW code, using r²SCAN, a meta-GGA functional, with spin. DFT starts from a learned potential's guess (PET-MAD or PET-OMat) where that lies near the starting structure, and from the starting structure too where the guess goes far. A few collinear magnetic orders are tried wherever a moment survives, and the relaxation keeps the starting symmetry unless such an order lowers it. All this is at 0 K, for perfectly ordered crystals, without zero-point energy, spin–orbit coupling, a Hubbard U or long-range dispersion forces.", "caveats": ["In our tests r²SCAN made most magnetic metals' net moments too large, a few by over half. A weak moment can be several times too large, and even a large one may not be real.", "r²SCAN puts the magnetic metals Cr, Fe and Co too low in energy beside many of their compounds, so one that has been made can seem unstable, most of all where that element is among its competing phases. In our tests, the formation energies of CoSb, Co₂P, Zr₂Co, HfCo₂, FeGe, FeSi and Cr₃Si lay about 0.1 to 0.2 eV per atom above measured ones, but those of Pt's alloys with Cr or Fe (CrPt₃, FePt, FePt₃ and Fe₃Pt) lay about as far below."]}, "notes": ["r²SCAN puts the magnetic metals Cr, Fe and Co too low in energy beside many of their compounds, so one that has been made can seem unstable, most of all where that element is among its competing phases. In our tests, the formation energies of CoSb, Co₂P, Zr₂Co, HfCo₂, FeGe, FeSi and Cr₃Si lay about 0.1 to 0.2 eV per atom above measured ones, but those of Pt's alloys with Cr or Fe (CrPt₃, FePt, FePt₃ and Fe₃Pt) lay about as far below.", "In our tests r²SCAN made most magnetic metals' net moments too large, a few by over half. A weak moment can be several times too large, and even a large one may not be real."], "structure": {"cell": {"a": 3.759, "c": 5.46}, "sites": [["Cr", "2a", 0, 0, 0], ["As", "2c", "1/3", "2/3", 0.25]], "relaxed_in": "r²SCAN", "starting_structure": "a measured one from the Crystallography Open Database", "before_relaxation": {"space_group": "Pnma", "cell": {"a": 5.741, "b": 3.486, "c": 6.222}, "sites": [["Cr", "4c", 0.01, 0.25, 0.19], ["As", "4c", 0.2, 0.25, 0.58]]}}, "values": {"volume_Å3_per_atom": 16.71, "density_g_per_cm3": 6.31, "formation_energy_eV_per_atom": -0.404, "cohesive_energy_eV_per_atom": 3.58, "band_gap_eV": 0.0, "magnetic_order": "antiferromagnetic", "net_spin_moment_μB_per_formula_unit": 0.0, "largest_atomic_spin_moment_μB": 2.83}, "measured": ["The calculation began from the structure of COD 9008929 (Wyckoff, Crystal Structures, volume 1, 1963)."], "notes_on_the_results": {"notes": ["Relaxed CrAs: space group P6_3/mmc, 4 atoms in the primitive cell, 16.71 Å³ per atom, 6.31 g/cm³", "The crystal began in space group Pnma with 8 atoms in the primitive cell, and ended within 0.03 Å of this higher symmetry.", "Neighbours: Cr has 6 As at 2.56 Å and 2 Cr at 2.73 Å [CrAs₆ octahedron, angles 86 to 94°]. As has 6 Cr at 2.56 Å.", "Formation energy: −0.404 eV per atom, from antiferromagnetic bcc Cr (space group Im-3m) and black As (space group Cmce, not its usual form).", "Magnetism: antiferromagnetic, with no net moment. Spins are opposed in all of the Cr–Cr pairs at 2.73 Å and in none at 3.76 Å. The spins form alternating (001) layers, 2.7 Å apart. The moments within atomic spheres, whose radii are about 0.4 of each atom's shortest bond and so grow with it, are Cr ±2.83 μB.", "This is the lowest state found from 26 collinear starts. On one structure close to the final one, rougher runs with fewer k-points give the states these energies in meV per Cr, by the share of Cr–Cr pairs that are opposed: this order (all at 2.73 Å, none at 3.76 Å and none at 6.51 Å), −115; all at 2.73 Å, 2/3 at 3.76 Å and 2/3 at 6.51 Å, −38; parallel, 0; half at 2.73 Å, 2/3 at 3.76 Å and 2/3 at 6.51 Å, +11.3. With each relaxed and with the full k-points, this state lies 25 meV per Cr below parallel spins. The list leaves out further states, from +86 up.", "Band gap (r²SCAN): none, so it is a metal. The density of states at the Fermi level, averaged over about 0.1 eV, is 0.32 per eV per atom."]}, "run_times": {"this_calculation": ["r²SCAN single point, 20 runs (8 atoms, spin-polarised): from 8 s (90 k-points) to 34 s (240 k-points, light settings) on 4 vCPUs, summing to 5.1 min.", "r²SCAN single point, 18 runs (spin-polarised): from 6 s (16 atoms, 120 k-points, light settings) to 51 s (16 atoms, 5×5×5 k-mesh, light settings) on 16 vCPUs, summing to 5.8 min.", "r²SCAN relaxation, 14 runs (spin-polarised): from 7 s (8 atoms, 300 k-points, 3 steps) to 54 s (16 atoms, 160 k-points, 6 steps) on 16 vCPUs, summing to 5.9 min.", "r²SCAN single point with band energies (4 atoms, 3,240 k-points, bands at 883 k-points, spin-polarised): 16 s on 16 vCPUs (AMD EPYC).", "Together these used 3.5 vCPU-hours."]}}